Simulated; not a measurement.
{"formula": "CaLa3Se4", "space_group": "Pm-3m", "property": "optical response and colour of a metal", "method": {"name": "r²SCAN+rVV10", "program": "dft", "known_error": "In our tests on 21 metals, its reflectance near 633 nm missed the measured one by 4 percentage points in the median, but by 19 to 28 in copper, TiN and AuAl₂, and in an earlier test by 38 in VN."}, "notes": ["The spectrum is that of independent particles, without local fields or spin–orbit coupling. The free electrons' damping isn't calculated, but taken as 0.1 eV. The transitions between bands are smeared by 0.1 eV, and their lifetimes, which would smooth peaks and dips, are left out.", "A reflectance is a flat surface's at normal incidence, and the colour is that of its mirror reflection in daylight. They and ε are means over polarisations. The film is free-standing and has that mean ε, and the sunlight is AM1.5G. The sphere is far smaller than the wavelength, and a value for a range is a mean over photon energy. The dip is the lowest clear local minimum from 390 to 750 nm, and its place is only rough.", "r²SCAN+rVV10 misplaces the f levels of La, so the transitions from or to them are unreliable.", "The lowest plasmon is taken as the first energy at which ε₁ rises through zero with an ε₂ under 2, or under 5 if that zero is sharp. The strongest peak of energy loss can lie far higher. Over 8 eV ε₁ often grazes zero, so the plasmon can be many eV wide, and another zero could have counted. Its energy hasn't been tested against measurement."], "values": {"unscreened_plasma_energy_of_free_electrons_eV": 4.77, "lowest_plasmon_eV": 11.45, "interband_onset_eV": null, "reflectance_percent": {"450 nm": 8, "550 nm": 18, "633 nm": 22, "650 nm": 24}, "permittivity_at_633_nm": {"ε1": 0.08, "ε2": 2.6}, "dip_in_reflectance": {"wavelength_nm": 430, "reflectance_percent": 8}, "interband_ε2": {"0.5 eV": 8.5, "0.75 eV": 4.3, "1 eV": 1.3, "1.25 eV": 1.2, "1.5 eV": 1.4, "2 eV": 2.3, "3 eV": 1.0, "5 eV": 8.1}, "colour_CIELAB": {"L*": 49, "a*": -2, "b*": 22, "C*": 22}, "sunlight_absorbed_by_an_opaque_piece_percent": 50, "daylight_through_a_10_nm_film_percent": 75, "absorption_of_a_small_sphere_in_water_um2_per_um3": {"400 to 700 nm": 21, "700 to 1350 nm": 29}, "mean_interband_ε2_from_800_to_2500_nm": 3.2}, "structure": {"cell": {"a": 6.049}, "sites": [["Ca", "1a", 0, 0, 0], ["La", "3c", 0, 0.5, 0.5], ["Se", "1b", 0.5, 0.5, 0.5], ["Se", "3d", 0.5, 0, 0]], "relaxed_in": "r²SCAN+rVV10", "starting_structure": "a calculated one from the Alexandria database"}, "ground_state": {"method": "r²SCAN+rVV10", "program": "dft", "energy_above_hull_meV_per_atom": 33, "magnetic_order": "none"}, "notes_on_the_results": {"notes": ["The mean ε₁ first rises through zero at 1.94 eV, but with an ε₂ of 2.5 that is too damped to count as a plasmon. With such a loss a zero counts only if its width is under a fifth of its energy, and this one's width is 0.94 eV. The lowest zero that is sharp, or has little loss, is the plasmon at 11.45 eV.", "Up to 8 eV, the mean ε₂ of the transitions between bands has local peaks of 2.8 at 2.2 eV, 9.1 at 5.6 eV and 7.9 at 7.6 eV. It is already over 1 at 0.3 eV, the lowest energy that is looked at, so no onset is given. But it falls under 1 higher up. Counting only energies below 5 eV, it stays there longest from 3.02 eV, and that stretch ends at 3.54 eV. A clear window, in which it stays under 1 just above the plasmon, is looked for only where the plasmon lies under 5 eV.", "Between 0.5 and 5 eV, a small sphere of it in water absorbs with its most prominent peak at 1.57 eV, where its cross-section for each volume is 79 μm² per μm³ and ε is −3.4 + 2.1i. The sphere's plasmon needs ε₁ near −3.5 and a small ε₂."]}, "run_times": {"this_property": ["r²SCAN+rVV10 single point with independent-particle optics (8 atoms, 7×7×7 k-mesh, 158 bands, k·p interpolation between the k-points): 59 s on 4 vCPUs (AMD EPYC)."]}}